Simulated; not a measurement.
{"formula": "La2Co2SnSi", "space_group": "P4mm", "property": "optical response and colour of a metal", "method": {"name": "r²SCAN", "program": "dft", "known_error": "In our tests on 21 metals, its reflectance near 633 nm missed the measured one by 4 percentage points in the median, but by 19 to 28 in copper, TiN and AuAl₂, and in an earlier test by 38 in VN."}, "notes": ["The spectrum is that of independent particles, without local fields or spin–orbit coupling. The free electrons' damping isn't calculated, but taken as 0.1 eV. The transitions between bands are smeared by 0.1 eV, and their lifetimes, which would smooth peaks and dips, are left out.", "A reflectance is a flat surface's at normal incidence, and the colour is that of its mirror reflection in daylight. They and ε are means over polarisations. The film is free-standing and has that mean ε, and the sunlight is AM1.5G. The sphere is far smaller than the wavelength, and a value for a range is a mean over photon energy.", "These are the figures of the magnetic order that is given, and can change much with that order. The plasma energy and colour can be far off if the moments are false. r²SCAN misplaces the f levels of La, so the transitions from or to them are unreliable.", "The lowest plasmon is taken as the first energy at which ε₁ rises through zero with an ε₂ under 2, or under 5 if that zero is sharp. The strongest peak of energy loss can lie far higher. Over 8 eV ε₁ often grazes zero, so the plasmon can be many eV wide, and another zero could have counted. Its energy hasn't been tested against measurement.", "The remaining notes are on the crystal's structure and ground state.", "r²SCAN puts the magnetic metals Cr, Fe and Co too low in energy beside many of their compounds, so one that has been made can seem unstable, most of all where that element is among its competing phases.", "r²SCAN can give a metal moments that are too large, or that the real one lacks, and can choose the wrong order."], "caution": "The crystal's structure or ground state is in some doubt; see the notes after the results.", "structure": {"cell": {"a": 4.429, "c": 6.869}, "sites": [["La", "1a", 0, 0, 0], ["La", "1b", 0.5, 0.5, 0.3932], ["Co", "2c", 0.5, 0, 0.7202], ["Sn", "1a", 0, 0, 0.5084], ["Si", "1b", 0.5, 0.5, 0.8668]], "relaxed_in": "r²SCAN", "starting_structure": "a calculated one from the Open Quantum Materials Database"}, "values": {"unscreened_plasma_energy_of_free_electrons_eV": 2.56, "least_unscreened_plasma_energy_over_polarisations_eV": 1.44, "polarisation_of_plasmon_and_onset": "across c", "lowest_plasmon_eV": 13.67, "interband_onset_eV": null, "reflectance_percent": {"450 nm": 43, "550 nm": 43, "633 nm": 43, "650 nm": 44}, "permittivity_at_633_nm": {"ε1": 5.3, "ε2": 14}, "interband_ε2": {"0.5 eV": 20, "0.75 eV": 20, "1 eV": 25, "1.25 eV": 22, "1.5 eV": 17, "2 eV": 13, "3 eV": 12, "5 eV": 11}, "colour_CIELAB": {"L*": 72, "a*": -1, "b*": 0, "C*": 1}, "sunlight_absorbed_by_an_opaque_piece_percent": 53, "daylight_through_a_10_nm_film_percent": 31, "width_of_hyperbolic_range_eV": 0.0, "absorption_of_a_small_sphere_in_water_um2_per_um3": {"400 to 700 nm": 15, "700 to 1350 nm": 5.7}, "mean_interband_ε2_from_800_to_2500_nm": 21}, "ground_state": {"method": "r²SCAN", "program": "dft", "energy_above_hull_meV_per_atom": 133, "magnetic_order": "ferromagnetic", "kind_of_order_is_decided_in_this_method": false}, "notes_on_the_results": {"notes": ["The free electrons' plasma energy is 2.56 eV (3.0 across c and 1.4 along c). The plasmon is given for light polarised across c, where the crystal conducts best. That polarisation's ε₁ first rises through zero at 0.60 eV, but with an ε₂ of 26 that is too damped to count as a plasmon. The lowest zero that is sharp, or has little loss, is the plasmon at 13.67 eV.", "Up to 8 eV, the mean ε₂ of the transitions between bands has local peaks of 25 at 1.0 eV and 12 at 4.3 eV. For light polarised across c, the ε₂ of the transitions between bands is already over 1 at 0.3 eV, the lowest energy that is looked at, so no onset is given. A clear window, in which it stays under 1 just above the plasmon, is looked for only where the plasmon lies under 5 eV.", "At 633 nm, depending on the polarisation, it reflects 42% across c and 46% along c, a contrast of 4 points.", "The absorption of a small sphere of it in water has no strong, clear peak between 0.5 and 5 eV, but rises to 49 μm² per μm³ by 5 eV. The sphere's plasmon needs ε₁ near −3.5 and a small ε₂.", "From 0.3 eV, the lowest energy that is looked at, to 0.59 eV, ε₁ is negative for one polarisation and positive for another, and that is the widest of several such stretches. But to count as hyperbolic it has to be larger in size than ε₂ in both, and no such range is 0.05 eV wide. Within that stretch it comes nearest at 0.37 eV, where ε is −30 + 43i across c and 11 + 14i along c.", "The remaining notes are on the crystal's structure and ground state.", "The magnetic order is undecided, since the lowest states are too close to rank with confidence."]}, "run_times": {"this_property": ["r²SCAN single point with independent-particle optics (6 atoms, 800 k-points, 400-point k-mesh for the optics, 112 bands, k·p interpolation between the k-points, spin-polarised): 2.8 min on 4 vCPUs (AMD EPYC)."]}}